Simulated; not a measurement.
{"formula": "La3Ti2O7", "space_group": "Fmmm", "property": "Bader charges", "method": {"name": "r²SCAN+U (U = 1.4 eV on Ti), with Bader's analysis of the density", "program": "our DFT code", "known_error": "In our tests on over 100 crystals, our DFT code's and VASP's mean charges of an element differed by 0.01 e in the median, and by about 0.3 e at most, in perchlorates, where our DFT code's match a calculation with all the electrons."}, "notes": ["Sites are numbered by element in the order of the structure's list, and are given only where an element's atoms differ by 0.05 e or more.", "A Bader charge is not an oxidation state: in a salt it's usually smaller, and in an alloy it also counts how the atoms share the space.", "Our own script averages the atoms' charges, and gives any maximum of the density on a bond between two like atoms of a non-metal or metalloid to those atoms.", "Electrons between the atoms, as in an electride, count as an atom's unless the density has a maximum there.", "The remaining notes are on the crystal's structure and ground state.", "r²SCAN+U can choose the wrong magnetic order, or give one to a crystal that really has none.", "A U can give moments to a compound with one d electron that really has none, as it does the metal SrVO₃, and VO₂, whose ions really pair.", "With a U, an order of the d orbitals can distort a crystal far more than it really does."], "caution": "The crystal's structure or ground state is in some doubt; see the notes after the results.", "structure": {"cell": {"a": 5.434, "b": 5.735, "c": 20.561}, "sites": [["La", "4a", 0, 0, 0], ["La", "8i", 0, 0, 0.1843], ["Ti", "8i", 0, 0, 0.4021], ["O", "4b", 0, 0, 0.5], ["O", "8i", 0, 0, 0.2973], ["O", "16j", 0.25, 0.25, 0.0977]], "relaxed_in": "r²SCAN+U (U = 1.4 eV on Ti)", "starting_structure": "a calculated one from the Alexandria database"}, "values": {"mean_charges_e": {"La": 1.97, "Ti": 1.99, "O": -1.41}, "charges_of_unlike_sites_e": {"La1": 2.05, "La2": 1.93}, "mean_basin_volumes_Å3": {"La": 19.1, "Ti": 7.5, "O": 12.6}}, "ground_state": {"method": "r²SCAN+U", "program": "our DFT code", "energy_above_hull_meV_per_atom": 104, "magnetic_order": "antiferromagnetic"}, "notes_on_the_results": {"notes": ["The remaining notes are on the crystal's structure and ground state.", "The crystal's relaxation began in space group I4/mmm with 12 atoms in the primitive cell, and didn't keep that symmetry.", "The lowest calculated mixture of competing phases rests on the fitted energy of Ti, with which that metal's compounds are usually off by 0.1 eV for each of its atoms, and seldom by over 0.3. Alloys and other metal-rich compounds of Ti are left out in r²SCAN+U, and one of them might lower the mixture.", "The crystal comes out as a metal with its U, which suits insulators: a U favours moments, and an order of charges or orbitals that would open a gap can be missed."]}, "run_times": {"this_property": ["Our DFT code, r²SCAN+U single point with Bader charges (24 atoms, 280 k-points, spin-polarised): 68 s on 16 vCPUs (AMD EPYC)."]}}